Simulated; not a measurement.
{"formula": "Na2RuOsO6", "space_group": "P2_1/c", "property": "Mössbauer parameters", "of": {"nucleus": "189Os"}, "method": {"name": "r²SCAN", "program": "dft", "known_error": "These runs use the DFT code's usual PAW data, as the ground state did."}, "notes": ["The parameters are for atoms at rest. Velocities are for the γ ray of 36.2 keV. The coupling is eQVzz, for the ground level's tabulated quadrupole moment Q of +860 mb (Stone, IAEA, INDC(NDS)-0833, 2021).", "The hyperfine field rests on the calculated magnetic order, leaves out its orbital and dipolar parts, which can be as large, and isn't given as a value. It has hardly been tested at this nucleus, and may be several times off.", "The isomer shift is against a source of ¹⁸⁹Ir, from the density at the nucleus by a straight line that is fitted to the measured shifts of 5 sites. So few sites, none of them in an alloy, make the known error itself unsure, and three of them are complex ions, which we calculated in salts of our own choice. We haven't compared this nucleus's calculated couplings with measured ones.", "Spin–orbit coupling is left out, which can move the gradients at and beside Os. In our tests it moved some heavy elements' by next to nothing, and Bi's in Bi₂Se₃ by over half.", "The gradients are those of the magnetic state, whose order, uneven filling of the orbitals or slight distortion can give a site a gradient or an asymmetry that the structure's symmetry forbids.", "The gradient at Os depends on how its open d shell is filled, which spin–orbit coupling, left out here, can change. In our tests on four salts of Fe with nearly degenerate d orbitals, the splittings were mostly 1.6 to 3 times too large.", "The remaining notes are on the crystal's structure and ground state.", "The magnetic orders were compared without spin–orbit coupling, which is strong on Ru and Os, and can change which is lowest.", "r²SCAN can choose the wrong magnetic order, or give one to a crystal that really has none."], "caution": "The crystal's structure or ground state is in some doubt; see the notes after the results.", "values": {"sites": {"Os": {"isomer_shift_mm_per_s": -0.32, "quadrupole_coupling_mm_per_s": 2.5, "Vzz_1e21_V_per_m2": 3.51, "asymmetry": 0.55, "Vzz_axis": "at 46° to its shortest bond (to O)", "contact_hyperfine_field_T": null}}}, "structure": {"cell": {"a": 5.294, "b": 5.363, "c": 9.208, "beta": 125.05}, "sites": [["Na", "4e", 0.2401, 0.0411, 0.7499], ["Ru", "2a", 0, 0, 0], ["Os", "2d", 0.5, 0, 0.5], ["O", "4e", 0.1655, 0.2062, 0.4577], ["O", "4e", 0.2545, 0.709, 0.4581], ["O", "4e", 0.3347, 0.013, 0.2516]], "relaxed_in": "r²SCAN", "starting_structure": "a calculated one from the Open Quantum Materials Database"}, "ground_state": {"method": "r²SCAN", "program": "dft", "energy_above_hull_meV_per_atom": 7, "magnetic_order": "ferrimagnetic"}, "notes_on_the_results": {"notes": ["At Os the calculation gives a contact hyperfine field of size 92.4 T.", "By Löwdin's projections in the DFT code, Os's d orbitals hold 5.71 electrons, and dxy + dx²−y² − (dxz + dyz)/2 − dz² is +0.02, with z along the axis of Vzz. These counts move charge from anions to cations, so they compare only between sites with like neighbours, and to about 0.03 electron. A positive imbalance makes Vzz more positive, but uneven p orbitals, which aren't counted, often outweigh it.", "The remaining notes are on the crystal's structure and ground state.", "Without a U, the gap in r²SCAN of a compound with moments on an open d shell can be several times too narrow."]}, "run_times": {"this_property": ["r²SCAN single point with electric field gradients (20 atoms, 420 k-points, spin-polarised): 48 s on 16 vCPUs (Intel Xeon).", "r²SCAN single point (20 atoms, 420 k-points, spin-polarised): 57 s on 16 vCPUs (Intel Xeon).", "Together these used 28 vCPU-minutes."]}}